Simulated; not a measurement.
{"reaction": "[Sc(NH2)3]2 → 2 Sc(NH2)3", "what": "Splitting the dimer of triamidoscandium, in the gas", "ligands": {"NH2": "amido"}, "about": "Each species is calculated as one uncharged molecule in vacuum, in its lowest form found, whatever its form in a real solid, liquid or vapour. Molecules are chosen to fill series, and some have never been made.", "series": ["Splitting the dimer of M(NH2)3, in the gas", "Splitting the dimer of ScZ3, in the gas"], "method": {"program": "The DFT code, in Gaussian basis sets, with all electrons and scalar relativity (X2C).", "structures": "Shapes, conformers and spins were searched with the learned potential OrbMol-v2. The lowest few of each spin were then relaxed in PBE0-D3(BJ), which also gave the harmonic vibrations. That used x2c-TZVPPall on C and H, and the energies' basis on other atoms.", "energies": "Single points on those structures, each with a search for lower electronic states, in x2c-TZVPPall (quadruple zeta from K on) with added diffuse functions, and with no counterpoise correction. Open shells are unrestricted, and so is a singlet where that lowers it. Each species has the spin that is lowest in ωB97M-V, which is the main method. ωB97M(2) is a double hybrid.", "CCSD(T)": "On restricted Hartree–Fock orbitals, in x2c-TZVPPall, plus MP2's change on going to x2c-QZVPPall with added diffuse functions. Hf to Hg instead have cc-pwCVTZ-PP and cc-pwCVQZ-PP, with core potentials. The valence is correlated, with any shells just under it, and the rest is frozen. It isn't extrapolated to a complete basis.", "thermal_terms": "An ideal gas at 1 bar, of rigid rotors with PBE0-D3(BJ)'s unscaled harmonic vibrations. The entropy of modes under about 100 cm⁻¹ is damped by Grimme's formula. Only one conformer counts, so entropies and free energies of floppy molecules are rough. All the methods share these terms, and the spin–orbit shift.", "charges_and_bond_orders": "Intrinsic charges and spin populations come from the DFT code's own form of intrinsic atomic orbitals, and bond orders are Wiberg–Mayer indices in similar orbitals.", "spin_orbit_coupling": "Only degenerate radicals' first-order lowering is counted, from their PBE0 orbitals, or for a free atom from the DFT code's built-in PBE atom."}, "check_against_measurements": "This reaction counts as unchecked, as the check had too few cases like it. On 20 measured enthalpies of splitting dimers (halides of Li, Na, K, Al, Ga, In, Sn and Fe, and Al2Me6), ωB97M-V is off by a mean of 5 kJ/mol (3.1%), and passes the marks that were set beforehand.", "check_of_the_search": "Of 139 random reactions that were searched again, with 2.5 times the effort and other random starts, 0 of 263 species and 2 of 32 saddles came out over 4 kJ/mol lower. The largest fall in a barrier was 41 kJ/mol (13%). The reaction enthalpies moved by a mean of 0.1 kJ/mol (0.04%). That leaves out 1 whose repeat hadn't ended.", "doubts": ["Some of these results are doubtful; see the notes after them."], "products_less_reactants": {"enthalpy_at_298_K_kJ_per_mol": {"ωB97M-V": 249.4, "PBE0-D3(BJ)": 249.8, "r²SCAN-D4": 245.1, "ωB97M(2)": 261.3, "CCSD(T)": 275.3}, "agreement": "The 5 values agree on its sign. They span 30 kJ/mol, or 12% of ωB97M-V's.", "its_parts_kJ_per_mol": {"ωB97M-V electronic energy": 255.4, "spin–orbit shift": 0.0, "PBE0-D3(BJ) zero-point energy": -5.1, "heating to 298 K": -1.0}, "PBE0-D3(BJ)_entropy_at_298_K_J_per_mol_K": 153, "ωB97M-V_Gibbs_energy_at_1_bar_kJ_per_mol": {"298 K": 204, "500 K": 169, "700 K": 134}, "D3(BJ)_dispersion's_part_of_PBE0's_value_kJ_per_mol": 17.0}, "ceilings_on_the_rate": {"method": "A rough ceiling, as no path was searched: the equilibrium constant, times the rate at which the two products would rejoin if every collision of hard spheres 5 Å across did so, and at most kT/h. A barrier to rejoining, a change of spin or the need to line up makes the real rate lower, perhaps by powers of ten. It's the forward rate alone, in the high-pressure limit, so a small molecule at a reactor's pressure can be far slower, and a surface far faster. The rates aren't checked against measurements, and an error of 10 kJ/mol changes one 8-fold at 300 °C. The methods share their entropies, whose error can be tenfold too, and isn't in the spread.", "200 °C": {"log10_of_the_rate_per_s": {"ωB97M-V": -9.7, "PBE0-D3(BJ)": -9.7, "r²SCAN-D4": -9.2, "ωB97M(2)": -11.0, "CCSD(T)": -12.6}, "spread_across_methods_in_powers_of_ten": 3.3, "in_ωB97M-V": {"set_by": "the products' parting", "ΔH_kJ_per_mol": 247, "log10_of_the_prefactor_of_exp(−ΔH/RT)_per_s": 17.6}}, "300 °C": {"log10_of_the_rate_per_s": {"ωB97M-V": -4.8, "PBE0-D3(BJ)": -4.8, "r²SCAN-D4": -4.4, "ωB97M(2)": -5.9, "CCSD(T)": -7.2}, "spread_across_methods_in_powers_of_ten": 2.8, "in_ωB97M-V": {"set_by": "the products' parting", "ΔH_kJ_per_mol": 246, "log10_of_the_prefactor_of_exp(−ΔH/RT)_per_s": 17.6}}, "400 °C": {"log10_of_the_rate_per_s": {"ωB97M-V": -1.4, "PBE0-D3(BJ)": -1.4, "r²SCAN-D4": -1.0, "ωB97M(2)": -2.3, "CCSD(T)": -3.4}, "spread_across_methods_in_powers_of_ten": 2.3, "in_ωB97M-V": {"set_by": "the products' parting", "ΔH_kJ_per_mol": 244, "log10_of_the_prefactor_of_exp(−ΔH/RT)_per_s": 17.6}}}, "species": [{"species": "[Sc(NH2)3]2", "name": "triamidoscandium dimer", "formula": "H12N6Sc2", "spin": "singlet", "starts_relaxed": {"by the learned potential": 88, "by DFT, until clearly higher": 6}, "in_PBE0-D3(BJ)": {"bonds_to_the_centre": [{"ligand": "NH2", "count": 4, "distances_Å": {"Sc–N": 1.999}, "bond_order": 0.94, "relaxed_force_constant_N_per_m": 258, "ligand's_intrinsic_charge_e": -0.47}, {"ligand": "NH2", "count": 2, "binds": "bridging", "distances_Å": {"Sc–N": [2.191, 2.192]}, "sum_of_those_bonds'_orders": 1.01, "ligand's_intrinsic_charge_e": -0.43}], "angles_degrees": {"N–Sc–N": [83, 112, 113, 117]}, "distance_between_the_centres_Å": 3.272, "bond_order_between_the_centres": 0.04, "centre's_charge_e": {"intrinsic": 1.36, "Bader": 2.03}, "dipole_moment_D": 0.04, "highest_filled_level_eV": -6.54, "orbital_gap_eV": 5.82, "zero_point_energy_kJ_per_mol": 386.9, "entropy_at_298_K_J_per_mol_K": 533, "strongest_harmonic_infrared_bands_[cm⁻¹,km/mol]": [[424, 254], [479, 422], [599, 261], [669, 976], [1543, 235]], "atoms_Å": "Sc 0.000 0.000 0.000; N 1.707 -0.751 -0.718; H 1.899 -0.968 -1.688; H 2.540 -0.995 -0.198; N 0.317 1.758 1.270; H -0.256 2.559 1.024; H 1.273 2.102 1.253; N -1.516 0.233 -1.282; H -1.519 -0.054 -2.252; H -2.417 0.658 -1.104; Sc -0.256 0.807 3.160; N 1.298 0.574 4.396; H 2.237 0.283 4.156; H 1.292 0.735 5.395; N -1.945 1.543 3.934; H -2.839 1.659 3.474; H -2.067 1.867 4.885; N -0.597 -0.944 1.887; H -1.554 -1.282 1.892; H -0.033 -1.748 2.144"}}, {"species": "Sc(NH2)3", "name": "triamidoscandium", "formula": "H6N3Sc", "spin": "singlet", "starts_relaxed": {"by the learned potential": 32, "by DFT, until clearly higher": 1}, "in_PBE0-D3(BJ)": {"bonds_to_the_centre": [{"ligand": "NH2", "count": 3, "distances_Å": {"Sc–N": 1.994}, "bond_order": 0.95, "relaxed_force_constant_N_per_m": 265, "ligand's_intrinsic_charge_e": -0.47}], "angles_degrees": {"N–Sc–N": [120]}, "centre's_charge_e": {"intrinsic": 1.4, "Bader": 2.03}, "dipole_moment_D": 0.0, "highest_filled_level_eV": -6.69, "orbital_gap_eV": 5.59, "zero_point_energy_kJ_per_mol": 190.9, "entropy_at_298_K_J_per_mol_K": 343, "strongest_harmonic_infrared_bands_[cm⁻¹,km/mol]": [[488, 484], [667, 579], [1541, 113], [3546, 39], [3633, 20]], "atoms_Å": "Sc 0.000 0.000 0.000; N 1.459 0.567 -1.235; H 2.456 0.504 -1.067; H 1.346 0.975 -2.154; N 0.449 -0.782 1.779; H 1.375 -0.933 2.157; H -0.207 -1.097 2.482; N -1.907 0.222 -0.540; H -2.249 0.604 -1.412; H -2.722 -0.028 0.006"}}], "notes_on_the_results": {"doubts": ["ωB97M-V's reaction energy is 26 kJ/mol below CCSD(T)'s 281 (both electronic), so the main value is unsure."], "remarks": ["The dimer is bridged by 2 NH2."]}, "run_times": ["search over shapes, conformers and spins, with the learned potential OrbMol-v2, 2 runs (10 to 20 atoms): 65 to 623 s each on 4 vCPUs (AMD EPYC).", "PBE0-D3(BJ) relaxations and vibrations, in the DFT code (20 atoms): 1,312 s on 8 vCPUs (AMD EPYC).", "single points in four functionals, with PBE0's charges and bond orders, in the DFT code (20 atoms): 198 s on 8 vCPUs (AMD EPYC).", "PBE0-D3(BJ) relaxations and vibrations, in the DFT code (10 atoms): 133 s on 4 vCPUs (AMD EPYC).", "single points in four functionals, with PBE0's charges and bond orders, in the DFT code (10 atoms): 92 s on 4 vCPUs (AMD EPYC).", "CCSD(T) in a triple-zeta basis, and MP2 in a quadruple-zeta one, in the DFT code (20 atoms): 477 s on 32 vCPUs (AMD EPYC).", "CCSD(T) in a triple-zeta basis, and MP2 in a quadruple-zeta one, in the DFT code (10 atoms): 41 s on 8 vCPUs (AMD EPYC)."]}